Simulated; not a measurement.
{"material": "amorphous Zn₇₉In₂₁ oxide", "family": "amorphous oxide semiconductors", "design": {"base": "Zn", "second": "In", "second_percent": 21, "third": null, "third_percent": 0, "fourth": null, "fourth_percent": 0}, "nominal_atomic_percent": {"In": 9.98, "O": 52.49, "Zn": 37.53}, "method": "One cell of this glass, which learned potentials quenched from the melt and DFT then relaxed. One cell's values scatter about the glass's. Springs kept the hot anions from pairing. So fast a quench leaves more disorder than a real glass has, and the composition may really crystallise or unmix. VASP then calculated the cells in r²SCAN+rVV10 at one k-point, without spin. A cell counts as relaxed if no force is over 0.15 eV/Å. A learned potential proposes how the ions follow a strain or a field, and directions in which it slides are pinned. That can leave one cell's modulus a fifth too high. The moduli are Voigt's averages, an upper bound. Neighbours are counted within 1.32 times the cation's usual distance to its three nearest anions, and their means are over the cations. The mean bond length averages each kind of bond's median. The formation energy is from the elements' crystals and molecules, whose runs had their own cutoff and k-meshes, with no correction. The electrons' responses are plain r²SCAN's. ε∞ is from our DFT code, by perturbation theory on a 3×3×3 mesh, with the cells as VASP had relaxed them. The ions' part of κ is VASP's, with Born charges from a finite field at one k-point. The spectrum is VASP's, of independent electrons on a 3×3×3 mesh, with the empty bands raised by HSE06's shift. Tauc's line is fitted where α is 30,000 to 200,000 per cm, and no gap is given where it ends well below the cells' lowest transitions. The index is at 633 nm, from our DFT code's ε∞, with that spectrum's dispersion.", "check_against_measurements": {"summary": "Against measurements on dense films and bulk glasses of oxides and oxynitrides, this method's mean error, and its root-mean-square error in a change, were: density 1% low and 5% (45 cases); Young's modulus 18% low and 21% (29 cases); index 1% high and 3% (34 cases); dielectric constant κ 3% low and 37% (76 cases); Tauc gap 13% low and 23% (31 cases, and 1 with no value). Over amorphous materials of all sorts, they were 1% high and 2% for 50 bond lengths, and 1% high and 13% for 53 coordination numbers. No formation energy or thermal conductivity was compared. Those cases had ε∞ from VASP's finite field at one k-point, so the index and κ with our DFT code's ε∞ haven't been compared with measurements.", "properties": {"density": {"bar": "met", "least_change_taken_as_resolved": "12%"}, "Young's modulus": {"bar": "missed, with an error in a change of 21% (23% among films), against a bar of 11% and 64% for predicting no change", "least_change_taken_as_resolved": "26%"}, "refractive index": {"bar": "missed, with an error in a change of 4.1% among films, against a bar of 3.5% and 19% for predicting no change", "least_change_taken_as_resolved": "7%"}, "dielectric constant κ": {"bar": "missed, with an error in a change of 37% (45% among films), against a bar of 15% and 90% for predicting no change", "least_change_taken_as_resolved": "57%"}, "mean bond length": {"bar": "missed, with an error in a change of 2.7% among films, against a bar of 2% and 22% for predicting no change", "least_change_taken_as_resolved": "4%"}, "mean coordination number": {"bar": "missed, with an error in a change of 13% (15% among films), against a bar of 10% and 69% for predicting no change", "least_change_taken_as_resolved": "17%"}}}, "atoms_in_the_cell": {"In": 10, "O": 52, "Zn": 37}, "density_g_per_cm3": 5.932, "youngs_modulus_gpa": 99.908, "mean_coordination": 4.383, "mean_bond_length_angstrom": 2.025, "formation_energy_ev_per_atom": -1.58, "static_dielectric_constant": 13.388, "refractive_index": 2.226, "bulk_modulus_gpa": 105.054, "shear_modulus_gpa": 37.238, "electronic_dielectric_constant": 4.504, "hse06_gap_between_levels_at_gamma_ev": 2.176, "failures": [], "structure_from_the_learned_potential": {"cubic_cell_side_angstrom": 10.751, "positions_angstrom": {"In": [[9.513, 0.37, 3.337], [0.918, 5.169, 7.858], [6.123, 5.959, 4.525], [6.323, 9.169, 4.202], [4.837, 1.599, 4.01], [2.106, 0.367, 9.722], [3.691, 5.034, 2.171], [0.273, 0.268, 7.079], [7.771, 5.51, 7.863], [2.216, 6.6, 10.583]], "O": [[6.063, 1.518, 0.678], [10.142, 4.167, 0.276], [2.752, 6.085, 3.797], [7.9, 3.343, 2.295], [5.432, 3.9, 10.493], [10.523, 4.439, 3.776], [4.021, 3.247, 7.776], [0.348, 6.782, 9.35], [2.336, 8.916, 5.348], [3.892, 0.937, 5.796], [6.385, 2.336, 5.234], [8.56, 0.113, 1.491], [0.674, 10.662, 0.432], [1.761, 5.141, 1.431], [7.713, 7.363, 6.92], [0.475, 9.864, 3.167], [6.813, 10.108, 6.168], [0.064, 1.999, 2.623], [7.797, 4.943, 5.288], [4.352, 2.984, 2.511], [2.245, 4.77, 9.466], [4.501, 9.057, 7.944], [5.626, 6.102, 8.228], [10.413, 7.096, 4.002], [9.537, 7.701, 1.075], [6.338, 8.87, 0.347], [9.694, 4.56, 7.807], [4.73, 4.777, 5.618], [5.225, 7.696, 5.354], [6.182, 0.227, 3.242], [6.023, 0.531, 8.685], [3.141, 0.419, 2.804], [9.047, 9.442, 9.347], [1.15, 1.177, 5.421], [1.484, 3.899, 6.148], [2.005, 8.11, 1.186], [8.574, 1.687, 9.883], [1.512, 9.568, 8.358], [9.108, 1.881, 4.72], [7.816, 6.263, 9.944], [4.289, 6.439, 0.458], [10.346, 9.052, 6.574], [2.509, 6.438, 7.091], [1.353, 1.633, 8.263], [7.119, 3.455, 8.047], [3.771, 10.474, 0.064], [5.676, 5.392, 2.54], [7.082, 7.437, 3.183], [2.583, 2.268, 0.09], [9.076, 1.036, 7.355], [8.591, 9.411, 4.209], [4.573, 8.545, 2.85]], "Zn": [[9.676, 5.968, 10.602], [8.069, 8.169, 10.503], [0.261, 2.756, 4.678], [9.647, 0.158, 10.589], [0.302, 8.898, 1.401], [8.487, 8.889, 6.133], [8.913, 7.905, 2.911], [10.598, 8.468, 8.532], [8.055, 1.983, 0.96], [6.585, 10.497, 1.415], [9.422, 5.679, 4.792], [0.922, 5.909, 3.048], [5.098, 10.747, 7.0], [6.336, 2.328, 9.541], [9.056, 2.804, 8.319], [1.392, 0.801, 2.079], [2.731, 8.436, 7.26], [3.358, 9.397, 1.67], [2.78, 5.08, 5.407], [4.114, 1.491, 1.124], [5.822, 5.783, 10.134], [1.206, 3.645, 0.156], [2.464, 10.729, 4.651], [7.766, 1.038, 5.86], [5.179, 9.719, 9.702], [4.059, 5.299, 7.565], [7.882, 0.07, 8.575], [5.824, 7.807, 7.24], [7.819, 3.268, 4.236], [3.524, 7.811, 4.307], [2.537, 2.29, 6.796], [9.895, 3.656, 2.095], [6.089, 3.643, 1.602], [5.675, 3.341, 6.706], [0.448, 8.687, 4.796], [3.709, 3.415, 9.666], [5.665, 7.384, 1.69]]}}, "structure_relaxed_by_dft": {"cubic_cell_side_angstrom": 10.719, "positions_angstrom": {"In": [[9.522, 0.385, 3.333], [0.911, 5.146, 7.817], [6.102, 5.939, 4.508], [6.305, 9.15, 4.193], [4.806, 1.598, 3.994], [2.113, 0.364, 9.686], [3.659, 5.021, 2.134], [0.272, 0.262, 7.065], [7.75, 5.481, 7.831], [2.19, 6.582, 10.531]], "O": [[6.072, 1.528, 0.683], [10.072, 4.121, 0.247], [2.738, 6.068, 3.764], [7.882, 3.369, 2.29], [5.394, 3.892, 10.464], [10.481, 4.439, 3.785], [4.013, 3.223, 7.759], [0.338, 6.747, 9.314], [2.333, 8.885, 5.346], [3.863, 0.933, 5.778], [6.359, 2.324, 5.211], [8.555, 0.117, 1.494], [0.69, 10.634, 0.431], [1.714, 5.125, 1.407], [7.718, 7.353, 6.943], [0.507, 9.844, 3.163], [6.78, 10.074, 6.155], [0.079, 2.02, 2.607], [7.761, 4.937, 5.312], [4.321, 2.994, 2.506], [2.218, 4.74, 9.43], [4.484, 9.03, 7.937], [5.618, 6.07, 8.188], [10.379, 7.074, 4.014], [9.524, 7.664, 1.075], [6.322, 8.832, 0.356], [9.669, 4.539, 7.721], [4.713, 4.754, 5.596], [5.219, 7.672, 5.352], [6.163, 0.238, 3.232], [5.994, 0.542, 8.664], [3.15, 0.435, 2.796], [9.015, 9.408, 9.319], [1.125, 1.157, 5.396], [1.482, 3.873, 6.116], [2.01, 8.084, 1.172], [8.575, 1.683, 9.854], [1.51, 9.535, 8.347], [9.087, 1.889, 4.707], [7.787, 6.226, 9.923], [4.257, 6.423, 0.431], [10.318, 9.023, 6.559], [2.492, 6.409, 7.062], [1.342, 1.64, 8.242], [7.111, 3.434, 8.026], [3.775, 10.454, 0.067], [5.644, 5.393, 2.522], [7.076, 7.41, 3.193], [2.56, 2.248, 0.105], [9.051, 1.022, 7.326], [8.572, 9.407, 4.196], [4.568, 8.526, 2.855]], "Zn": [[9.647, 5.941, 10.589], [8.047, 8.131, 10.467], [0.264, 2.766, 4.686], [9.631, 0.148, 10.554], [0.313, 8.877, 1.4], [8.462, 8.867, 6.115], [8.899, 7.889, 2.909], [10.557, 8.43, 8.499], [8.063, 2.0, 0.96], [6.585, 10.47, 1.412], [9.403, 5.66, 4.835], [0.902, 5.905, 3.029], [5.069, 0.008, 6.985], [6.316, 2.333, 9.516], [9.048, 2.788, 8.283], [1.417, 0.846, 2.045], [2.724, 8.398, 7.25], [3.356, 9.374, 1.667], [2.773, 5.051, 5.365], [4.126, 1.497, 1.115], [5.8, 5.773, 10.099], [1.173, 3.609, 0.139], [2.433, 10.683, 4.615], [7.743, 1.032, 5.835], [5.174, 9.683, 9.678], [4.038, 5.272, 7.547], [7.852, 0.077, 8.554], [5.821, 7.794, 7.233], [7.795, 3.271, 4.233], [3.515, 7.778, 4.308], [2.538, 2.27, 6.767], [9.873, 3.682, 2.095], [6.072, 3.645, 1.598], [5.665, 3.325, 6.691], [0.452, 8.661, 4.788], [3.68, 3.404, 9.643], [5.647, 7.355, 1.688]]}}, "run_times": ["r²SCAN response to a field in our DFT code, 4 runs (99 to 101 atoms): 28 to 33 s each on one H100."]}